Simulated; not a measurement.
{"formula": "MnFeAs4", "space_group": "P2/m", "property": "orbital make-up of the electronic states", "method": {"name": "r²SCAN, with Löwdin's projections of the states", "program": "our DFT code", "known_error": "In our tests on 61 crystals, our DFT code and VASP agreed within 0.05 eV on a centre and 1 point on a share nine times in ten, but another choice of orbitals often changes a share by 10 to 60% of itself, and typically moves a centre by 0.1 eV, or by 0.3 for an early metal's d and 0.7 for a metal's p."}, "notes": ["Our DFT code projects the states on free atoms' orbitals, made orthogonal by Löwdin's method, and our own script averages over energy, so counts and shares are approximate.", "A shell's centre is the mean energy of the middle 80% of its filled states, over all its element's atoms, and its marks are the means around their 10% and 90% points. Its count includes its share of the bonds, so a formally empty shell has one too.", "Energies are from the Fermi level, and states are counted down to −12 eV, or −17 for As 4s and As 4p. A shell may have gaps between its marks, so its centre is a mean and needn't be a level. Weight in a distant band can pull a mark far out, and the centre too.", "Densities of states are of both spins, and are converged to about 5%, except beside narrow peaks and in dips. Those at the Fermi level are averaged over about 0.1 eV, so beside a steep edge they take in its tail.", "The rest of the states lies in shells that aren't named, such as most elements' outer s, or in no orbital, as between the atoms. Most metals' empty p shells aren't projected on, so their neighbours' counts and shares take in part of that weight.", "The remaining notes are on the crystal's structure and ground state.", "r²SCAN puts the magnetic metals Cr, Fe and Co too low in energy beside many of their compounds, so one that has been made can seem unstable, most of all where that element is among its competing phases.", "A non-collinear magnetic order, of which none was calculated, may be lower.", "r²SCAN can give a metal moments that are too large, or that the real one lacks, and can choose the wrong order."], "caution": "The crystal's structure or ground state is in some doubt; see the notes after the results.", "structure": {"cell": {"a": 5.225, "b": 3.129, "c": 6.093, "beta": 90.11}, "sites": [["Mn", "1a", 0, 0, 0], ["Fe", "1h", 0.5, 0.5, 0.5], ["As", "2m", 0.1888, 0, 0.622], ["As", "2n", 0.3296, 0.5, 0.1398]], "relaxed_in": "r²SCAN", "starting_structure": "a calculated one from the Open Quantum Materials Database"}, "values": {"filled_shells": {"Mn 3d": {"electrons_per_atom": 5.6, "centre_eV": -3.06, "lower_mark_eV": -4.8, "upper_mark_eV": -1.3}, "Fe 3d": {"electrons_per_atom": 6.9, "centre_eV": -2.02, "lower_mark_eV": -4.1, "upper_mark_eV": -0.7}, "As 4s": {"electrons_per_atom": 1.7, "centre_eV": -11.24, "lower_mark_eV": -13.5, "upper_mark_eV": -6.7}, "As 4p": {"electrons_per_atom": 3.5, "centre_eV": -3.63, "lower_mark_eV": -7.5, "upper_mark_eV": -1.3}}, "states_at_the_fermi_level_per_eV_per_atom": 0.088, "mean_states_per_eV_per_atom_in_ranges_from_the_fermi_level": {"−1.5 to 0 eV": 0.59, "−0.3 to 0 eV": 0.13, "0 to 0.3 eV": 0.14, "0 to 1.5 eV": 0.52}, "shares_at_the_fermi_level_percent": {"Mn 3d": 36, "As 4p": 34, "Fe 3d": 21, "As 4s": 3, "the rest": 5}, "states_at_the_fermi_level_per_eV_per_atom_of_its_element": {"Mn 3d": 0.19, "Fe 3d": 0.11, "As 4s": 0.005, "As 4p": 0.046}}, "ground_state": {"method": "r²SCAN", "program": "our DFT code", "energy_above_hull_meV_per_atom": 12, "magnetic_order": "antiferromagnetic"}, "notes_on_the_results": {"notes": ["Within 1.5 eV of the Fermi level the density of states, per eV and atom and averaged over about 0.1 eV, is highest (0.98) at −1.45 eV. Within 1.5 eV of the Fermi level it is lowest (0.075) at +0.05 eV.", "The remaining notes are on the crystal's structure and ground state.", "In its magnetic order, a distortion shifts atoms by up to 0.05 Å, which is averaged out in the structure that is given."]}, "run_times": {"this_property": ["Our DFT code, r²SCAN single point with density of states (24 atoms, 140 k-points, 780-point k-mesh for the density of states, spin-polarised): 8.3 min on 16 vCPUs (Intel Xeon)."]}}